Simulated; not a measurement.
{"formula": "GaTa4Te6Se2", "space_group": "Imm2", "property": "orbital make-up of the electronic states", "method": {"name": "r²SCAN+rVV10, with Löwdin's projections of the states", "program": "our DFT code", "known_error": "In our tests on 61 crystals, our DFT code and VASP agreed within 0.05 eV on a centre and 1 point on a share nine times in ten, but another choice of orbitals often changes a share by 10 to 60% of itself, and typically moves a centre by 0.1 eV, or by 0.3 for an early metal's d and 0.7 for a metal's p."}, "notes": ["Our DFT code projects the states on free atoms' orbitals, made orthogonal by Löwdin's method, and our own script averages over energy, so counts and shares are approximate.", "A shell's centre is the mean energy of the middle 80% of its filled states, over all its element's atoms, and its marks are the means around their 10% and 90% points. Its count includes its share of the bonds, so a formally empty shell has one too.", "Energies are from the valence-band top, and states are counted down to −17 eV. A shell may have gaps between its marks, so its centre is a mean and needn't be a level. Weight in a distant band can pull a mark far out, and the centre too.", "The shares of the highest filled and the lowest empty state are means over any states that are degenerate with them. Those within 0.3 eV can differ, since a flatter band nearby can outweigh that state.", "The rest of the states lies in shells that aren't named, such as most elements' outer s, or in no orbital, as between the atoms. Most metals' empty p shells aren't projected on, so their neighbours' counts and shares take in part of that weight.", "These states are calculated without spin–orbit coupling, which would split Se 4p, Ta 5d and Te 5p.", "The remaining notes are on the crystal's structure and ground state.", "r²SCAN+rVV10 can choose the wrong magnetic order, or give one to a crystal that really has none."], "caution": "The crystal's structure or ground state is in some doubt; see the notes after the results.", "values": {"filled_shells": {"Ga 4s": {"electrons_per_atom": 1.2, "centre_eV": -7.61, "lower_mark_eV": -12.4, "upper_mark_eV": -3.5}, "Ga 4p": {"electrons_per_atom": 1.9, "centre_eV": null, "lower_mark_eV": null, "upper_mark_eV": -1.4}, "Ta 5d": {"electrons_per_atom": 4.0, "centre_eV": -2.52, "lower_mark_eV": null, "upper_mark_eV": -0.4}, "Te 5s": {"electrons_per_atom": 1.7, "centre_eV": -11.62, "lower_mark_eV": -12.6, "upper_mark_eV": -8.0}, "Te 5p": {"electrons_per_atom": 4.3, "centre_eV": -3.18, "lower_mark_eV": -5.7, "upper_mark_eV": -1.4}, "Se 4p": {"electrons_per_atom": 4.3, "centre_eV": -3.71, "lower_mark_eV": -5.5, "upper_mark_eV": -1.8}}, "shares_within_0.3_eV_of_the_valence_band_top_percent": {"Ta 5d": 79, "Te 5p": 8, "Se 4p": 7, "Ga 4p": 1, "the rest": 4}, "shares_within_0.3_eV_of_the_conduction_band_bottom_percent": {"Ta 5d": 79, "Te 5p": 7, "Se 4p": 5, "Ga 4p": 2, "Te 5s": 1, "the rest": 5}, "shares_of_the_highest_filled_state_percent": {"Ta 5d": 76, "Se 4p": 12, "Te 5p": 8, "Ga 4p": 1, "the rest": 3}, "shares_of_the_lowest_empty_state_percent": {"Ta 5d": 75, "Te 5p": 7, "Ga 4p": 6, "Se 4p": 3, "Te 5s": 1, "the rest": 7}, "other_spins_edge_below_the_valence_band_top_eV": 0.29, "other_spins_edge_above_the_conduction_band_bottom_eV": 0.02, "top_and_bottom_have_opposite_spins": false}, "structure": {"cell": {"a": 7.722, "b": 7.903, "c": 10.95}, "sites": [["Ga", "2a", 0, 0, 0], ["Ta", "4c", 0.1861, 0, 0.4151], ["Ta", "4d", 0, 0.2105, 0.6064], ["Te", "4c", 0.2664, 0, 0.1462], ["Te", "4c", 0.2688, 0, 0.6584], ["Te", "4d", 0, 0.2794, 0.8752], ["Se", "4d", 0, 0.2629, 0.3806]], "relaxed_in": "r²SCAN+rVV10", "starting_structure": "a calculated one from the Materials Project"}, "ground_state": {"method": "r²SCAN+rVV10", "program": "our DFT code", "energy_above_hull_meV_per_atom": 0, "magnetic_order": "ferromagnetic", "kind_of_order_is_decided_in_this_method": false}, "notes_on_the_results": {"notes": ["Part of Ga 4p lies far down, among the s bands, which pull its lower mark down to −11.8 eV, and can pull its centre too, which comes out at −5.43 eV, so neither is given as a value.", "Part of Ta 5d lies far down, among the s bands, which pull its lower mark down to −7.0 eV, so that isn't given as a value.", "The remaining notes are on the crystal's structure and ground state.", "The magnetic order is undecided, since the lowest states are too close to rank with confidence.", "The gap depends on the order: in r²SCAN+rVV10 and on the same k-points, another state, with opposed spins and no net moment, has a gap that is 0.10 eV wider.", "In r²SCAN+rVV10, a gap as narrow as this crystal's is often half the real one, or less."]}, "run_times": {"this_property": ["Our DFT code, r²SCAN+rVV10 single point with density of states (13 atoms, 5×5×5 k-mesh, 9×9×9 k-mesh for the density of states, spin-polarised): 2.3 min on 16 vCPUs (AMD EPYC)."]}}